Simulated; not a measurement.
{"material": "amorphous Al₂O₃", "defect": "P in place of Al", "method": "These results are calculated by density functional theory, in the hybrid HSE06 unless a key names another functional. The film is modelled by 6 periodic cells, with no surface, which were chosen from 8 for a low energy and a wide gap. First the learned potential PET-MAD-S 1.6 quenched them from the melt at about 60 K/ps, with springs to keep hot anions from pairing. r²SCAN then aged each by keeping whichever of over 100 local disturbances lowered it, and r²SCAN+rVV10 relaxed it to zero stress. Plain r²SCAN then relaxed its atoms once more. Each site is a random Al atom of a cell. The film only relaxes about the defect, and isn't melted or annealed with it, so an impurity that was there during growth may be bonded otherwise. Our plane-wave PAW DFT code relaxed each charge at fixed volume and spin, first in r²SCAN (500 eV) from distorted starts and from the neighbouring charges' structures, and then in HSE06 (450 eV) from the best of those, at the k-point (¼, ¼, ¼), with Γ too for the band edges. Spin–orbit coupling and zero-point motion are left out. Charged cells have Kumagai and Oba's correction, and vertical levels that of Gake et al., both in our own code, with the film's dielectric constants from perturbation theory in r²SCAN, at Γ in one to three of its cells.", "known_error": "In our tests, mostly on vacancies, H and main-group guests in oxides and nitrides, a site's thermodynamic level in HSE06 moved by 0.05 eV in VASP at the same structures (root mean square), by 0.2 in a cell four times as large, and by 0.2 with 60% more starts, which moved a mean of six sites by 0.1. Most hardly moved, and a few by 1 eV or more. Those starts moved HSE06's vertical levels by 0.4 eV, and formation energies in both HSE06 and r²SCAN by 0.2, apart from two sites in Si₃N₄. Where we compared them, HSE06's gaps of such cells lay from about 1.5 eV under measured ones (SiO₂ and AlN) to about 1 over (Nb₂O₅), so whether a level near an edge is in a real film's gap isn't settled.", "check_against_measurements": "In HSE06, eleven vertical levels in amorphous oxides were 0.9 eV from measured absorption, photoemission and detrapping energies (root mean square), which misses our bar of 0.6, though an absorption also has the attraction that these leave out. The error in a change was 1.2 eV, against 2.1 for predicting none. HSE06's thermodynamic levels in two silicate glasses failed against redox potentials in melts: under 80% of pairs were in order, and changes were worse than predicting none. A melt compensates each charge and these cells don't, and the errors follow the defect's charge, by about 1 eV for each unit.", "definitions": "A level is the Fermi level at which two relaxed charges are equal in energy, whatever barrier lies between them. A vertical level keeps the atoms of its first charge, and has no attraction between electron and hole. Each method's edges are its own highest filled and lowest empty levels of the same cell with nothing added. They can be tail states, and they and the film's own traps can lie on the miscoordinated atoms that a fast quench leaves. U is the level at which a charge gains an electron less that at which it loses one. It is given only at sites where every carrier is on or beside the defect, and the spin on the P changes in both steps with no bond between anions made or broken, so its mean needn't be the difference of the mean levels. A carrier counts as spread if under about half of it lies in a sphere of 15 atoms' volume. So small a cell can't hold a shallow, hydrogen-like state. A state with no unpaired electron is spin-restricted. Each method has its own state of each charge, which is the lowest that it found, except that one with a spread carrier has to be 0.7 eV lower to count, and one with a carrier trapped elsewhere 0.5 eV. Charges that weren't tried can be lower, as the film itself can trap further carriers. A bond is any contact within 0.45 Å of the covalent radii's sum that no third atom bridges at over 80°. Formation energies have the Fermi level at the method's own valence edge, and exchange atoms with black P and fcc Al. They leave out what the glass itself gained, where undoing the defect shows a gain. If the P held all the change, its formal valence would be the charge plus 3. An atom's spin or share is that in its Voronoi cell.", "charges_tried": ["+2", "+1", "0", "−1"], "site": "2 of 6", "place_angstrom": [0.53, 5.56, 7.91], "bonds_of_the_Al_that_was_there_in_r2scan": "O at 1.72, O at 1.73, O at 1.74, O at 1.80 Å", "the_host_cells_atoms_by_number_of_bonds_in_r2scan": {"Al": {"4": 15, "5": 23, "6": 6}, "O": {"3": 53, "4": 13}}, "structure_before_relaxing_made_from_the_r2scan_host": {"lattice_angstrom": [[10.613, 0.201, -0.081], [0.205, 10.437, 0.081], [-0.082, 0.079, 10.507]], "positions_angstrom": {"Al1": [0.09, 1.56, 0.84], "Al2": [10.36, 4.73, 2.03], "Al3": [6.08, 9.12, 5.41], "Al4": [9.08, 7.19, 0.72], "Al5": [10.92, 10.19, 6.19], "Al6": [1.1, 4.56, 4.69], "Al7": [6.62, 8.23, 0.24], "Al8": [9.06, 8.56, 5.36], "Al9": [1.17, 6.33, 0.69], "Al10": [4.14, 3.89, 6.07], "Al11": [7.08, 5.2, 1.77], "Al12": [8.58, 2.74, 2.85], "Al13": [2.58, 0.48, 10.49], "Al14": [9.51, 4.34, 10.03], "Al15": [2.22, 7.5, 3.26], "Al16": [2.23, 0.08, 2.8], "Al17": [2.49, 2.92, 2.47], "Al18": [5.13, 1.25, 6.06], "Al19": [7.21, 7.86, 8.08], "Al20": [8.42, 10.6, 7.16], "Al21": [1.73, 3.21, 9.79], "Al22": [7.7, 0.56, 4.2], "Al23": [4.94, 3.39, 0.65], "Al24": [4.23, 6.46, 1.15], "Al25": [4.42, 6.78, 4.52], "Al26": [8.57, 10.39, 1.24], "Al27": [3.4, 0.84, 7.99], "Al28": [3.11, 9.39, 5.75], "Al29": [7.22, 7.48, 3.51], "Al30": [3.38, 5.25, 9.05], "Al31": [4.31, 8.61, 8.99], "Al32": [5.32, 0.55, 1.58], "Al33": [9.28, 2.84, 5.79], "Al34": [1.35, 7.0, 5.89], "Al35": [0.6, 8.96, 0.97], "Al36": [8.89, 1.88, 8.99], "Al37": [0.77, 8.59, 8.83], "Al38": [8.07, 4.79, 7.88], "Al39": [5.87, 0.5, 9.29], "Al40": [1.98, 2.05, 5.36], "Al41": [5.67, 2.74, 3.42], "Al42": [5.21, 6.2, 7.2], "Al43": [8.29, 5.3, 4.63], "O44": [8.32, 8.74, 7.01], "O45": [2.55, 9.13, 3.89], "O46": [5.61, 7.96, 4.1], "O47": [4.9, 7.86, 0.37], "O48": [7.68, 9.16, 4.2], "O49": [2.32, 1.61, 3.64], "O50": [1.3, 4.11, 2.92], "O51": [4.42, 4.56, 7.69], "O52": [2.65, 3.84, 5.13], "O53": [8.09, 3.51, 9.12], "O54": [4.93, 5.49, 5.53], "O55": [3.56, 0.18, 1.6], "O56": [6.92, 5.65, 3.52], "O57": [7.93, 7.68, 9.81], "O58": [6.89, 6.04, 7.9], "O59": [4.64, 10.19, 5.4], "O60": [0.76, 0.08, 1.77], "O61": [8.58, 7.0, 4.72], "O62": [9.1, 1.82, 7.19], "O63": [3.36, 1.94, 6.51], "O64": [9.35, 4.43, 3.54], "O65": [6.83, 9.94, 0.89], "O66": [7.57, 0.63, 8.7], "O67": [8.4, 4.39, 6.17], "O68": [5.33, 2.82, 5.15], "O69": [6.1, 9.01, 8.99], "O70": [10.71, 7.76, 10.08], "O71": [4.14, 6.87, 8.51], "O72": [3.13, 7.54, 5.64], "O73": [3.75, 6.57, 2.88], "O74": [10.49, 2.8, 9.6], "O75": [10.85, 8.54, 5.49], "O76": [1.85, 2.16, 0.93], "O77": [9.48, 8.92, 1.32], "O78": [8.15, 2.31, 4.53], "O79": [1.4, 6.33, 4.22], "O80": [1.78, 4.55, 8.55], "O81": [2.77, 6.14, 10.64], "O82": [0.5, 5.4, 6.19], "O83": [0.35, 2.83, 5.37], "O84": [1.73, 7.82, 1.67], "O85": [5.88, 7.9, 6.69], "O86": [1.59, 0.27, 5.76], "O87": [7.36, 7.29, 1.71], "O88": [10.36, 6.49, 1.81], "O89": [0.6, 4.6, 0.35], "O90": [8.48, 0.91, 2.59], "O91": [5.16, 1.19, 7.84], "O92": [9.6, 5.42, 8.55], "O93": [9.32, 0.88, 0.03], "O94": [9.36, 10.47, 5.44], "O95": [4.26, 3.12, 2.33], "O96": [1.21, 7.22, 7.77], "O97": [6.96, 3.41, 2.33], "O98": [9.81, 3.02, 1.61], "O99": [6.74, 0.37, 5.86], "O100": [2.28, 1.61, 9.1], "O101": [5.49, 5.13, 0.93], "O102": [5.94, 1.0, 3.18], "O103": [5.6, 1.76, 0.26], "O104": [8.56, 5.19, 0.74], "O105": [3.3, 9.5, 7.62], "O106": [3.5, 3.78, 10.14], "O107": [4.25, 10.33, 9.73], "O108": [1.6, 9.6, 10.1], "O109": [10.49, 9.99, 7.86], "P110": [0.53, 5.56, 7.91]}}, "gap_in_hse06_ev": 5.55, "gap_in_r2scan_ev": 4.45, "levels": [{"charges": "+2/+1", "above_valence_edge_in_hse06_ev": 4.1, "below_conduction_edge_in_hse06_ev": 1.45, "above_valence_edge_in_r2scan_ev": 3.09}, {"charges": "+1/0", "above_valence_edge_in_hse06_ev": 2.11, "below_conduction_edge_in_hse06_ev": 3.44, "above_valence_edge_in_r2scan_ev": 1.31}, {"charges": "0/−1", "above_valence_edge_in_hse06_ev": 5.71, "below_conduction_edge_in_hse06_ev": -0.16, "above_valence_edge_in_r2scan_ev": 4.75, "notes_on_hse06": ["Here it lies above the conduction edge, so charge −1 is at best metastable."]}, {"charges": "+2/0", "above_valence_edge_in_hse06_ev": 3.11, "below_conduction_edge_in_hse06_ev": 2.44, "above_valence_edge_in_r2scan_ev": 2.2}], "vertical_levels": [{"from_charge": "+1", "to_charge": "+2", "above_valence_edge_in_hse06_ev": 0.94, "below_conduction_edge_in_hse06_ev": 4.61}, {"from_charge": "+1", "to_charge": "0", "above_valence_edge_in_hse06_ev": 5.3, "below_conduction_edge_in_hse06_ev": 0.25}, {"from_charge": "0", "to_charge": "+1", "above_valence_edge_in_hse06_ev": -0.04, "below_conduction_edge_in_hse06_ev": 5.59, "notes_on_hse06": ["Here it lies within the valence band."]}, {"from_charge": "−1", "to_charge": "0", "above_valence_edge_in_hse06_ev": 2.54, "below_conduction_edge_in_hse06_ev": 3.01}], "u_by_charge_in_hse06_ev": {"+1": -1.99, "0": 3.6}, "states_in_hse06": [{"charge": "+2", "unpaired_electrons": 0, "lowest_of_the_charges_tried_at_fermi_levels": "below 3.11 eV", "formation_energy_in_r2scan_ev": 0.17, "correction_included_in_hse06_ev": 0.99, "bonds_of_the_added_P": "O at 1.52, O at 1.53, O at 1.54, O at 1.57 Å", "unpaired_electrons_tried_in_either_method": [0], "starts": {"HSE06": 1, "r²SCAN": 8}, "largest_force_ev_per_angstrom": 0.02, "relaxed_positions_of_atoms_that_moved_over_0.15_angstrom": {"Al14": [9.5, 4.18, 10.24], "O53": [8.25, 3.57, 9.06], "O80": [1.69, 4.69, 8.51], "O82": [0.61, 5.38, 6.36], "O92": [9.84, 5.51, 8.38], "O96": [1.13, 7.06, 7.89], "O98": [9.75, 3.07, 1.48]}}, {"charge": "+1", "unpaired_electrons": 1, "carriers": "on or beside the defect", "formation_energy_in_r2scan_ev": 3.26, "correction_included_in_hse06_ev": 0.27, "bonds_of_the_added_P": "O at 1.58, O at 1.59, O at 1.64, O at 1.86 Å", "atoms_with_most_spin": [{"atom": "P110", "spin": 0.48}, {"atom": "O96", "spin": 0.21, "from_the_added_atom_angstrom": 1.9, "bonds": "Al at 1.83, Al at 1.86, P at 1.86 Å"}, {"atom": "O92", "spin": 0.14, "from_the_added_atom_angstrom": 1.6, "bonds": "P at 1.64, Al at 1.82, Al at 1.92 Å"}], "unpaired_electrons_tried_in_either_method": [1], "starts": {"HSE06": 1, "r²SCAN": 12}, "largest_force_ev_per_angstrom": 0.017, "relaxed_positions_of_atoms_that_moved_over_0.15_angstrom": {"O79": [1.33, 6.28, 4.35], "O80": [1.68, 4.69, 8.51], "O82": [0.51, 5.5, 6.49], "O92": [9.75, 5.11, 8.41], "O96": [1.45, 7.26, 7.83], "P110": [0.51, 5.66, 8.06]}}, {"charge": "0", "unpaired_electrons": 0, "carriers": "on or beside the defect", "lowest_of_the_charges_tried_at_fermi_levels": "above 3.11 eV", "formation_energy_in_r2scan_ev": 4.58, "bonds_of_the_added_P": "O at 1.59, O at 1.60, O at 1.66 Å", "unpaired_electrons_tried_in_either_method": [0, 2], "starts": {"HSE06": 1, "r²SCAN": 33}, "largest_force_ev_per_angstrom": 0.048, "relaxed_positions_of_atoms_that_moved_over_0.15_angstrom": {"Al30": [3.25, 5.39, 9.0], "Al34": [1.42, 6.99, 6.14], "O51": [4.24, 4.65, 7.63], "O79": [1.37, 6.3, 4.4], "O80": [1.61, 4.49, 8.51], "O82": [0.61, 5.32, 6.39], "O92": [9.76, 5.36, 8.43], "O96": [1.53, 7.4, 7.83], "P110": [0.29, 4.36, 7.61]}}, {"charge": "−1", "unpaired_electrons": 1, "carriers": "on or beside the defect", "formation_energy_in_r2scan_ev": 9.33, "correction_included_in_hse06_ev": 0.16, "bonds_of_the_added_P": "O at 1.60, O at 1.61 Å", "atoms_with_most_spin": [{"atom": "P110", "spin": 0.6}], "other_minima": [{"uncorrected_energy_over_this_in_hse06_ev": 0.22, "unpaired_electrons": 1}], "unpaired_electrons_tried_in_either_method": [1], "starts": {"HSE06": 2, "r²SCAN": 26}, "largest_force_ev_per_angstrom": 0.045, "relaxed_positions_of_atoms_that_moved_over_0.15_angstrom": {"Al14": [9.54, 4.44, 9.91], "Al21": [1.73, 3.23, 9.95], "Al34": [1.42, 6.97, 6.12], "O51": [4.23, 4.63, 7.61], "O52": [2.72, 3.77, 4.95], "O82": [0.87, 5.21, 6.34], "O83": [0.33, 2.85, 5.17], "O92": [9.53, 5.58, 8.58], "O96": [1.54, 7.5, 7.78], "O98": [9.89, 2.94, 1.74], "O105": [3.42, 9.59, 7.59], "P110": [0.81, 3.99, 7.4]}}]}